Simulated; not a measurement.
{"kind": "a ferroelectric domain wall's energy and its barrier to moving", "material": "MgTe", "phase": "wurtzite (P6₃mc), whose non-polar parent has flat hexagonal layers. That phase is assumed, and needn't be the stable one, nor switch in practice", "condition": "on its own relaxed lattice", "wall": "180° wall on (21-30), an IDB* with a kink every 2½ cells, whose step moves those kinks", "method": "Plane-wave PAW DFT at 0 K, with no applied field and no zero-point energy, in our DFT code, whose builds are named with the runs below. The main method is r²SCAN+rVV10, on whose forces the structures were relaxed. The periodic cell has 108 sites and two walls, and is 40 Å long. Its first two vectors are the single domain's, and its third was free. The two domains were joined at a plane and relaxed, from 3 starts. The learned potential PET-MAD then relaxed 15 shaken or shifted copies of one wall, and DFT tried 1 of the other forms that it found. The step is a climbing elastic band of 7 images, on which one wall moves by 1.49 Å to its next like place, everywhere at once. PET-MAD relaxed 4 starting paths, and DFT 1 of them, with steps that the potential proposed. All that was done again in r²SCAN and PBEsol, each from its own relaxed crystal. The values in LDA and HSE06 are single points on the main method's structures, stretched to each one's own lattice, which tend to agree better than separate relaxations would. Our DFT code's energies are on a 3×2×1 k-mesh through Γ, where the relaxations had it shifted, at a cutoff of 300 eV. Its search for lower electronic states was on for each of those points, which were closed shells, without spin. A real wall moves far more easily, by small nuclei and with the help of heat.", "numerical_checks": "In a few early wurtzites and PbTiO₃, VASP's wall energies and barriers on the same structures lay within 3% of these. In 19 walls a search three times as wide changed no energy by over 0.1%, and lowered no barrier by over 3.4 mJ/m² (7%). In short cells of 17 wurtzites and PbTiO₃ the RPA's wall energies lay 3 to 14% over r²SCAN's, and its barriers within 9%. In AgI, CuI and CuBr its energies were 25 to 290% higher, and its barriers up to 41%. In nine fluorites its energies lay within 3%, but for the Pbca wall's, which were about 10 mJ/m² (35 to 71%) lower, and its barriers were up to 54% higher. In longer cells GaN's values moved by under 1%, and the energy and barrier of PbTiO₃'s 90° wall by 1.5 and 11%.", "series": ["Domain walls in MgTe, on its own relaxed lattice, changing the wall", "The 180° wall on (21-30), an IDB* with a kink every 2½ cells, whose step moves those kinks, in bulk MgTe that is strained across its polar axis, changing the biaxial strain", "The 180° wall on (21-30), an IDB* with a kink every 2½ cells, whose step moves those kinks, in crystals of the wurtzite family on their own lattices, changing the crystal"], "lab_check": "No measured barrier or binding energy was found, nor any directly measured wall energy, so those are unchecked. The main method met five of six marks on walls' structure and gap, which were set beforehand. At GaN's (10-10) wall one domain's Ga layers lie 7.5 pm along c from the other's N layers, against a measured 8 ± 1 (7% less), and the wall expands by 4.7 pm, against 0 ± 4, which is the miss (1.7% of the planes' spacing; Labat et al., doi:10.1021/acsnano.5b03857). That plane is lower than (11-20), as is seen. The gap there is unchanged within 0.4%, where luminescence suggests a fall of 0.55% (arXiv:1607.04036). That met its mark only barely, so small changes of a gap shouldn't be trusted. In GaN with 31% Sc, the steps between facing columns are 2% larger for the metals, and 15% smaller for N, than those imaged in a film that its authors modelled at that share (arXiv:2312.08645).", "wall_energy_mJ_per_m2": {"r²SCAN+rVV10": 83.9, "r²SCAN": 75.4, "PBEsol": 73.8, "LDA": 82.6, "HSE06": 72.6}, "barrier_to_one_step_mJ_per_m2": {"r²SCAN+rVV10": 56.0, "r²SCAN": 55.8, "PBEsol": 51.5, "LDA": 54.5, "HSE06": 54.3}, "agreement": "The methods agree on the sign of the wall's energy, and span 13% of the largest value. The methods agree on the sign of the barrier, and span 8% of the largest value.", "frame": "The wall lies in the xy plane, with the domain A above it and B below, and a step moves it upwards, so that B grows. From the non-polar parent, A's cations are shifted against its anions towards +x, and B's towards −x, and at a 90° wall both towards +z as well. A row is a line of atoms along x.", "in_r²SCAN+rVV10": {"single_domain": {"lattice_Å": {"a": 4.558, "c": 7.43}, "change_of_polarisation_as_the_wall_passes_by_Berry_phases_µC_per_cm2": 87.7}, "expansion_across_the_wall_pm": 9, "offset_of_A's_cation_lattice_from_B's_along_x_and_y_pm": [136, -1], "rows_across_the_wall": {"columns": "element, height above the wall (Å), shift along x (Å) from the middle of its three anions in the basal plane and the two along c", "rows": ["Mg -8.5 -0.921", "Mg -8.0 -0.921", "Mg -7.0 -0.920", "Mg -6.5 -0.924", "Mg -5.5 -0.923", "Mg -5.0 -0.926", "Mg -4.0 -0.913", "Mg -3.5 -0.915", "Mg -2.5 -0.904", "Mg -2.0 -0.844", "Mg -1.0 -0.827", "Mg -0.5 -0.835", "Mg 0.5 0.835", "Mg 1.0 0.827", "Mg 2.0 0.844", "Mg 2.5 0.904", "Mg 3.5 0.916", "Mg 4.0 0.913", "Mg 5.0 0.926", "Mg 5.5 0.923", "Mg 6.5 0.925", "Mg 7.0 0.920", "Mg 8.0 0.921", "Mg 8.5 0.921"]}, "bonds_and_charges": {"about": "An ion's neighbours are the counter-ions within 1.27 times the mean of its three shortest bonds.", "in_a_domain": {"Mg": {"ions_by_number_of_neighbours": {"4": 2}, "shortest_mean_longest_bond_Å": [2.788, 2.789, 2.794], "least_and_most_Bader_charge": [1.61, 1.61]}, "Te": {"least_and_most_Bader_charge": [-1.61, -1.61]}}, "within_2.9_Å_of_the_wall": {"Mg": {"ions_by_number_of_neighbours": {"4": 8}, "shortest_mean_longest_bond_Å": [2.767, 2.788, 2.812], "least_and_most_Bader_charge": [1.61, 1.61]}, "Te": {"least_and_most_Bader_charge": [-1.61, -1.61]}}, "the_same_at_the_top_of_the_step": {"Mg": {"ions_by_number_of_neighbours": {"3": 1, "4": 7}, "shortest_mean_longest_bond_Å": [2.733, 2.782, 2.84], "least_and_most_Bader_charge": [1.6, 1.61]}, "Te": {"least_and_most_Bader_charge": [-1.62, -1.59]}}}, "step": {"wall's_area_in_the_cell_Å2": 89.6, "images'_energies_meV": [0, 141, 312, 207, 101, 208, 312, 141, 0], "share_of_the_step's_dipole_by_formal_charges": [0.0, 0.1, 0.27, 0.4, 0.5, 0.6, 0.73, 0.9, 1.0], "furthest_move": "Mg, by 1.39 Å", "order": "The cell's 2 moving rows go one after another.", "field_that_would_tilt_every_image_below_the_start_to_first_order_MV_per_cm": 20.0}}, "in_r²SCAN": {"lattice_Å": {"a": 4.577, "c": 7.457}, "change_of_polarisation_as_the_wall_passes_by_Berry_phases_µC_per_cm2": 86.9}, "in_PBEsol": {"lattice_Å": {"a": 4.561, "c": 7.41}, "change_of_polarisation_as_the_wall_passes_by_Berry_phases_µC_per_cm2": 87.2}, "band_edges": {"about": "On the k-mesh, with the potentials lined up in the middles of the domains.", "r²SCAN+rVV10": {"gap_of_a_single_domain_eV": 3.161, "gap_of_the_cell_with_walls_eV": 3.109, "shifts_of_its_valence_and_conduction_edges_eV": [0.07, 0.02]}, "HSE06": {"gap_of_a_single_domain_eV": 3.319, "gap_of_the_cell_with_walls_eV": 3.269, "shifts_of_its_valence_and_conduction_edges_eV": [0.07, 0.02]}}, "structure_in_r²SCAN+rVV10": {"about": "The atoms within 5.5 Å of the plane where the domains were joined, in Å.", "cell": [[7.43, 0.0, 0.0], [0.0, 12.059, 0.0], [0.0, 4.296, 40.462]], "atoms": ["Mg 2.942 10.329 -5.021", "Te 0.149 10.350 -4.994", "Mg -0.762 3.474 -4.016", "Te 3.878 3.443 -4.043", "Mg 2.952 6.014 -3.530", "Te 0.162 6.051 -3.525", "Mg -0.762 11.217 -2.498", "Te 3.877 11.180 -2.537", "Mg 2.923 1.692 -2.110", "Te 0.115 1.745 -2.027", "Mg -0.781 6.948 -1.068", "Te 3.838 6.876 -1.043", "Mg 2.927 9.448 -0.580", "Te 0.119 9.503 -0.505", "Mg 0.614 2.610 0.585", "Te 3.422 2.555 0.509", "Mg 4.322 5.111 1.069", "Te -0.297 5.182 1.045", "Mg 0.617 10.365 2.114", "Te 3.426 10.312 2.032", "Mg 4.303 0.840 2.502", "Te -0.337 0.878 2.541", "Mg 0.589 6.045 3.531", "Te 3.379 6.008 3.527", "Mg 4.302 8.584 4.021", "Te -0.337 8.615 4.047", "Mg 0.598 1.728 5.026", "Te 3.391 1.708 4.998"]}, "run_times": ["r²SCAN+rVV10 relaxation of the unit cell in our DFT code, with starts or steps proposed by the learned potential PET-MAD, and its Berry phases (4 atoms): 52 s on 8 vCPUs (Intel Xeon).", "r²SCAN+rVV10 relaxations and elastic bands of a clean wall in our DFT code, with starts or steps proposed by the learned potential PET-MAD (108 atoms): 982 s on 16 vCPUs (AMD EPYC).", "r²SCAN+rVV10 single points in our DFT code, with a search for lower electronic states (108 atoms): 177 s on 16 vCPUs (Intel Xeon 6975P-C).", "LDA relaxation of the unit cell in our DFT code, with starts or steps proposed by the learned potential PET-MAD, and its Berry phases (4 atoms): 20 s on 8 vCPUs (AMD EPYC).", "LDA single points in our DFT code, with a search for lower electronic states (108 atoms): 146 s on 16 vCPUs (AMD EPYC 9755).", "HSE06 relaxation of the unit cell in our DFT code, with starts or steps proposed by the learned potential PET-MAD (4 atoms): 129 s on 8 vCPUs (Intel Xeon).", "HSE06 single points in our DFT code, with a search for lower electronic states (108 atoms): 48 s on one H100.", "r²SCAN relaxation of the unit cell in our DFT code, with starts or steps proposed by the learned potential PET-MAD, and its Berry phases (4 atoms): 26 s on 8 vCPUs (AMD EPYC).", "r²SCAN relaxations and elastic bands of a clean wall in our DFT code, with starts or steps proposed by the learned potential PET-MAD (108 atoms): 861 s on 16 vCPUs (AMD EPYC 9R45).", "r²SCAN single points in our DFT code, with a search for lower electronic states (108 atoms): 208 s on 16 vCPUs (Intel Xeon Platinum 8488C).", "PBEsol relaxation of the unit cell in our DFT code, with starts or steps proposed by the learned potential PET-MAD, and its Berry phases (4 atoms): 16 s on 8 vCPUs (AMD EPYC).", "PBEsol relaxations and elastic bands of a clean wall in our DFT code, with starts or steps proposed by the learned potential PET-MAD (108 atoms): 827 s on 16 vCPUs (AMD EPYC).", "PBEsol single points in our DFT code, with a search for lower electronic states (108 atoms): 61 s on 16 vCPUs (AMD EPYC 9R45)."]}